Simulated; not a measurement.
{"material": "amorphous La₅₀Nb₁₉Hf₁₇Bi₁₄ oxide", "nominal_atomic_percent": {"Bi": 5.05, "Hf": 6.13, "La": 18.02, "Nb": 6.85, "O": 63.96}, "how_its_cells_were_made": "The learned potential PET-MAD-S 1.6 cooled 6 melts of about 100 atoms (starting temperature 3200 to 4000 K) at 70 to 250 K/ps, with its pressure corrected to DFT's, to 45% of their starting temperature, and then to 300 K in a few ps. VASP, in r²SCAN+rVV10 without spin, then relaxed each glass's atoms and volume at 0 K. Springs kept the hot anions from pairing. So fast a quench leaves more disorder than a real glass has, and the composition may really crystallise or unmix.", "cell": "Number 6 of 6. One cell's values scatter about the glass's.", "atoms_in_the_cell": {"Bi": 5, "Hf": 7, "La": 19, "Nb": 6, "O": 65}, "structure": {"method": "A learned potential's quench, last relaxed in r²SCAN+rVV10 by our DFT code.", "cubic_cell_side_angstrom": 11.68, "positions_angstrom": {"Bi": [[7.52, 3.14, 11.01], [0.86, 6.0, 6.6], [3.23, 3.83, 8.75], [4.77, 4.56, 4.82], [3.26, 7.49, 8.86]], "Hf": [[1.14, 1.04, 7.26], [10.13, 7.84, 0.54], [2.52, 2.06, 0.37], [4.91, 9.26, 1.51], [8.99, 2.54, 2.9], [6.46, 5.69, 7.49], [10.98, 5.78, 3.29]], "La": [[4.3, 5.22, 0.73], [6.8, 1.75, 5.57], [8.03, 10.04, 3.06], [0.85, 5.17, 11.13], [11.38, 1.5, 10.05], [8.71, 10.74, 11.1], [1.53, 2.98, 3.59], [5.21, 7.89, 5.23], [5.79, 1.95, 1.94], [1.13, 9.34, 4.78], [1.8, 9.8, 11.59], [9.33, 6.56, 9.18], [7.6, 5.94, 2.23], [11.38, 9.59, 8.44], [9.74, 4.08, 6.28], [6.33, 7.62, 10.67], [7.19, 9.89, 7.6], [10.43, 0.33, 5.23], [5.15, 11.38, 10.35]], "Nb": [[3.76, 10.58, 6.82], [8.66, 1.08, 8.22], [9.42, 7.99, 5.72], [4.69, 11.37, 3.89], [11.39, 0.46, 2.04], [1.96, 7.1, 2.13]], "O": [[2.46, 6.59, 0.35], [3.11, 10.8, 4.77], [9.93, 6.33, 5.02], [10.06, 8.74, 10.36], [8.21, 7.02, 0.12], [1.55, 1.16, 1.94], [2.05, 5.62, 8.79], [6.58, 10.23, 0.91], [6.45, 4.34, 0.9], [4.46, 6.25, 10.12], [3.0, 8.87, 6.46], [0.88, 1.77, 5.41], [5.58, 7.37, 1.28], [0.23, 10.92, 3.27], [10.11, 9.48, 4.81], [3.6, 3.05, 1.77], [2.97, 0.43, 11.09], [0.42, 8.11, 1.0], [0.77, 7.26, 3.71], [7.05, 3.05, 3.51], [9.38, 9.58, 1.26], [0.18, 4.61, 4.86], [11.0, 5.34, 7.85], [9.01, 1.58, 10.11], [2.84, 8.82, 2.15], [11.64, 7.92, 6.53], [9.55, 11.06, 8.86], [4.13, 9.39, 11.31], [5.44, 10.72, 5.93], [11.29, 11.56, 0.24], [8.29, 5.9, 6.91], [6.69, 0.19, 3.66], [3.15, 3.67, 10.82], [6.11, 7.67, 7.47], [10.56, 6.06, 11.05], [5.49, 9.44, 3.48], [6.08, 6.01, 4.14], [4.58, 1.52, 4.32], [0.84, 11.56, 9.02], [1.48, 2.72, 8.49], [9.12, 2.26, 4.91], [9.52, 0.39, 2.81], [4.33, 11.41, 2.06], [7.02, 9.67, 9.87], [6.08, 3.91, 6.35], [8.2, 2.12, 1.07], [5.92, 1.79, 11.19], [4.37, 5.9, 6.41], [9.47, 4.46, 2.84], [3.13, 0.62, 7.25], [8.41, 0.08, 6.46], [6.88, 0.48, 8.58], [3.3, 6.06, 2.91], [0.5, 10.9, 6.46], [10.67, 1.57, 7.56], [0.74, 2.83, 11.6], [7.68, 8.44, 5.11], [0.73, 5.25, 1.96], [11.11, 2.28, 2.79], [9.7, 7.08, 2.42], [1.56, 8.52, 9.69], [4.57, 10.09, 8.41], [9.21, 8.47, 7.54], [7.12, 5.65, 9.34], [8.21, 2.79, 7.58]]}}, "density": {"method": "The volume that VASP's r²SCAN+rVV10 gave after the learned potential's quench.", "known_error": "It was 4% from the measured density (root mean square) in 45 oxide glasses and dense films.", "g_per_cm3": 6.81}, "thermal_conductivity": {"method": "Calculated by the harmonic theory of Allen and Feldman, in r²SCAN+rVV10 without spin, by our plane-wave PAW DFT code. That relaxed the cell's atoms again at its volume, to 0.003 eV/Å, and found its force constants by perturbation theory, at 500 eV and Γ. They were interpolated to 4×4×4 wavevectors, with the long-ranged forces of the Born charges. A mode's diffusivity sums its couplings to the others by the heat flux, and we gave that sum's delta function a Gaussian's standard deviation of 0.87 meV, which is four spacings of the lower half of the modes. The modes have Bose–Einstein statistics, and the structure is frozen at every temperature. Anharmonicity, the long free paths of sound waves, any electrons' heat and a film's interfaces are left out.", "known_error": "It usually reads low, and it failed its check on films. For about 55 bulk oxide glasses at room temperature, it gave a median 0.8 of the measured value, and 0.65 to 1.1 for eight in ten. About a quarter of those were measured as diffusivities, which we multiplied by our own heat capacities. For 19 oxide and nitride films the median was 0.8 too, but that range was 0.5 to 1.6, and it predicted the changes between one laboratory's films no better than assuming none. In–Zn and In–Ga–Zn oxides read 0.45 to 0.75, and no oxide of Hf or Zr could be checked. Other temperatures are nearly unchecked, and the cold values can be much lower still, as Si₃N₄'s was at 100 K.", "cautions": ["Some of these results are doubtful; see the notes after them."], "at_300_k_w_per_m_k": 0.656, "along_x_y_and_z_at_300_k_w_per_m_k": [0.688, 0.608, 0.673], "by_temperature_w_per_m_k": {"100 K": 0.36, "150 K": 0.476, "200 K": 0.559, "250 K": 0.616, "300 K": 0.656, "400 K": 0.705, "500 K": 0.731, "600 K": 0.746}, "notes_on_the_results": {"cautions": ["In this cell, some interpolated modes away from Γ are imaginary, and are left out."]}}, "dielectric_response": {"method": "Perturbation theory in r²SCAN+rVV10 by our DFT code, on a shifted 2×2×2 mesh, with the ions' part from the harmonic modes at Γ. One soft mode can dominate that part in a cell.", "known_error": "These weren't themselves checked against measurements. In 356 oxide cells both constants were a median 2% above those of a method in VASP, whose static constant erred by about 25% against measured oxides. That one was 1.6 to 1.8 times too high for five of nine films with much La or Zr, and only 0.4 to 0.6 of the four highest measured constants, those of Nb₂O₅, SrTa₂O₆, LaLuO₃ and a bismuth borate.", "electronic_dielectric_constant": 4.38, "static_dielectric_constant": 22.7, "mean_born_charges_e": {"Bi": 3.56, "Hf": 4.92, "La": 4.2, "Nb": 5.4, "O": -2.53}}, "notes_on_the_results": {"remarks": ["1 of the 6 melts showed Bragg peaks at first, and ended amorphous only when cooled again, faster."]}, "run_times": ["r²SCAN+rVV10 relaxation, perturbation theory with a field and Allen–Feldman sums in our DFT code (102 atoms): 839 s on 16 vCPUs (AMD EPYC)."]}